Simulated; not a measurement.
{"formula": "U3Co2Ge7", "space_group": "Cmmm", "property": "magnetic ground state among collinear orders", "method": {"name": "r²SCAN", "program": "dft", "known_error": "On compounds of Ce, Yb and the actinides in our tests, it told rightly whether a magnet has a net moment or is an antiferromagnet in 29 of 41, and gave moments to 30 of 43 that have no magnetic order."}, "notes": ["The moments are spins alone, and a site's is that within a sphere whose radius is about 0.4 of its atom's shortest bond.", "A label such as U1 counts that element's sites, in the structure's order.", "The values with spin–orbit coupling rest on a further run, with no atom moved and the spins started along c. All the others leave it out.", "A partly filled 5f shell has several states in r²SCAN, and a calculation can end in one that is up to 0.1 eV per atom above the lowest, with another gap and another ranking of the magnetic orders. In our tests, r²SCAN's volumes for metals with moments on uranium ran from 4% too small to 7% too large.", "The moments on uranium are the spins alone, without the orbital moment, which opposes the spin and is usually as large or larger. The real moments on uranium, and their order, may be quite different, and in many such metals they vanish.", "The fillings of the 5f orbitals in these states weren't compared, so some of the difference between them may not be a coupling of the spins.", "DFT can miss strong correlation in the 5f bands of uranium, so the real states at the Fermi level may be quite different.", "r²SCAN can give a metal moments that are too large, or that the real one lacks, and can choose the wrong order."], "caution": "Some of these results are doubtful; see the notes after them.", "values": {"magnetic_order": "antiferromagnetic", "kind_of_order_is_decided_in_this_method": true, "net_moment_μB_per_formula_unit": 0.0, "site_moments_μB": {"U1": [1.96, -1.96], "U2": [2.4, -2.4], "Co": [0.11, -0.11]}, "with_spin_orbit": {"sizes_of_spin_moments_μB": {"U": {"from": 1.75, "to": 2.22}}}, "without_it_on_the_same_k_points": {"sizes_of_spin_moments_μB": {"U": {"from": 1.96, "to": 2.4}}}, "list_of_orders": [{"order": "spins opposed in none of the U2–U2 pairs at 3.86 Å, all of the U1–U1 pairs at 4.24 Å and half of the U1–U2 pairs at 5.49 Å", "energy_meV_per_magnetic_atom": -27}, {"order": "the ground state's order (spins opposed in all of the U2–U2 pairs at 3.86 Å, all of the U1–U1 pairs at 4.24 Å and half of the U1–U2 pairs at 5.49 Å)", "energy_meV_per_magnetic_atom": -24}, {"order": "spins opposed in half of the U2–U2 pairs at 3.86 Å, none of the U1–U1 pairs at 4.24 Å and half of the U1–U2 pairs at 5.49 Å", "energy_meV_per_magnetic_atom": -14.6}, {"order": "parallel spins", "energy_meV_per_magnetic_atom": 0}]}, "structure": {"cell": {"a": 4.115, "b": 25.443, "c": 4.163}, "sites": [["U", "2a", 0, 0, 0], ["U", "4j", 0, 0.3165, 0.5], ["Co", "4i", 0, 0.129, 0], ["Ge", "2c", 0.5, 0, 0.5], ["Ge", "4i", 0, 0.2196, 0], ["Ge", "4i", 0, 0.4125, 0], ["Ge", "4j", 0, 0.0883, 0.5]], "relaxed_in": "r²SCAN", "starting_structure": "a calculated one from the Materials Project"}, "ground_state": {"method": "r²SCAN", "program": "dft", "energy_above_hull_meV_per_atom": 0}, "notes_on_the_results": {"notes": ["By their coarse meshes of k-points, the list's energies can be several meV off.", "Spins are opposed in all of the U2–U2 pairs at 3.96 Å and in none of the U1–U1 pairs at 4.12 Å.", "This is the lowest state found from ten collinear starts. The list's distances and energies, per U, are from rougher runs with fewer k-points, on the structure to which parallel spins first relaxed. With the two compared states relaxed and with the full k-points, this state lies 45 meV per U below the state whose large U spins are parallel. The order that is lowest in the list has no final run to set against this one, so the pattern of the opposed spins is in doubt. The list leaves out further states, from −13.4 up.", "Parallel spins gain 17.9 meV per U in another structure, to which an opposed order led, and the comparison allows for that. Much of that gain may come from another filling of the f orbitals, and not from the atoms' moves.", "In its magnetic order, a distortion strains the crystal by up to 0.4% and shifts atoms by up to 0.04 Å, which is averaged out in the structure that is given."]}}